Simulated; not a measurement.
{"formula": "Ag2MgTiS4", "space_group": "I-4", "property": "lattice thermal conductivity", "of": {"temperature_K": 600}, "method": {"name": "the phonons' Boltzmann equation with three-phonon, four-phonon and isotope scattering, and wave-like tunnelling between branches, on forces from r²SCAN", "program": "The DFT code, phono3py 4.13 and FourPhonon 1.3, with our own scripts for the force constants", "known_error": "In our tests near 300 K, some in PBEsol, crystals that were too anharmonic for this method or had imaginary modes came out at 0.3 to 4 times the measured value."}, "notes": ["The crystal is taken as perfectly ordered, and any mixing of its elements on one kind of site, as in a solid solution, would usually lower the conductivity, and greatly if their masses differ widely.", "An element's sites are numbered in the order in which the structure lists them.", "Wavevectors q are in the reciprocal axes of the conventional cell.", "The remaining notes are on the crystal's structure and ground state.", "r²SCAN puts Cu's and Ag's filled d levels too high, so such a compound's gap is typically 0.6 to 1.1 eV too narrow, and can close."], "caution": "Some of these results are doubtful; see the notes after them.", "values": {"conductivity_W_per_m_K": null}, "structure": {"cell": {"a": 5.747, "c": 10.998}, "sites": [["Ag", "2a", 0, 0, 0], ["Ag", "2c", 0, 0.5, 0.25], ["Mg", "2b", 0, 0, 0.5], ["Ti", "2d", 0, 0.5, 0.75], ["S", "8g", 0.2212, 0.2632, 0.6307]], "relaxed_in": "r²SCAN", "starting_structure": "a calculated one from the Alexandria database"}, "ground_state": {"method": "r²SCAN", "program": "dft", "energy_above_hull_meV_per_atom": 27, "magnetic_order": "none"}, "notes_on_the_results": {"notes": ["The conductivity isn't settled, since in displacements as large as thermal motion's at 600 K the cubic forces are 32.5% of the harmonic ones, and we trust force constants of the lattice at rest only up to 30%. The fitted force constants give no imaginary phonon.", "Its phonons' widths are on average 17.0% of their frequencies, counting none as over 100%, where we trust this perturbation theory only up to 8%. Without four-phonon scattering, whose calculated rates are unsure once they are so high, the mean width would be 10.3%. The solution itself came to 0.44 W/(m K), as a mean over directions. That and the figures below may be far off, and count as no values. In our tests, crystals that were too anharmonic mostly came out at 0.4 to 0.9 times their measured conductivities, but CuI at 4 times. The force constants were fitted to the forces in 178 randomly displaced supercells, with Born charges found by perturbation theory with r²SCAN.", "By direction, the solution came to 0.44 W/(m K) in the plane of a and b, and 0.44 along c.", "The heat capacity is 1.78 MJ/(m³ K). In displacements as large as classical thermal motion's, the cubic forces are 33% of the harmonic ones. The strongest bonds set that figure, which says little of a loosely held atom. Over all the modes, most of which carry little heat, the phonons' widths are on average 17.0% of their frequencies, and would be 10.3% without four-phonon scattering. Four-phonon collisions make 45% of the scattering of those that carry the heat.", "Half of the heat is carried by phonons below 24 cm⁻¹, and nine tenths below 126, in a spectrum that reaches 449 and whose widest gap runs from 268 to 307. Half is carried by free paths of over 4.3 nm, in modes that hold 0.53% of the heat capacity. Half is carried by phonons that are faster than 1.5 km/s, and half by those that live longer than 2.7 ps. These medians follow whichever modes still carry the heat, so more scattering can raise them.", "By frequency, in steps of 20 cm⁻¹ from zero, the shares of the heat are 39, 26, 11, 2, 3, 7, 4, 1, 1 and 0%, with 5% above 200. By branch, counted from the lowest at each wavevector, the first 6 carry 35, 23, 8, 3, 7 and 3%, and the other 18 together 22%.", "These are the 8 modes with the largest shares of the heat on this mesh of 1,210 wavevectors, each with its number of equivalent wavevectors, its frequency, speed and lifetime, and their joint share: branch 1 at q = (1/11, 0, 0), ×4, 8 cm⁻¹, 1.6 km/s, 47 ps, 8.7%; branch 1 at q = (1/11, 0, 1/5), ×8, 12 cm⁻¹, 1.4 km/s, 21 ps, 5.6%; branch 2 at q = (1/11, 0, 0), ×4, 10 cm⁻¹, 1.9 km/s, 16 ps, 4.0%; branch 2 at q = (1/11, 0, 1/5), ×8, 18 cm⁻¹, 1.9 km/s, 7.0 ps, 3.3%; branch 1 at q = (1/11, 1/11, 1/5), ×8, 14 cm⁻¹, 1.6 km/s, 12 ps, 3.2%; branch 1 at q = (1/11, 1/11, 0), ×4, 11 cm⁻¹, 1.6 km/s, 21 ps, 3.1%; branch 3 at q = (1/11, 0, 0), ×4, 23 cm⁻¹, 4.1 km/s, 1.9 ps, 2.1%; branch 2 at q = (1/11, 1/11, 1/5), ×8, 16 cm⁻¹, 1.5 km/s, 8.5 ps, 2.1%. The modes nearest Γ also stand for the longer waves that the mesh misses, so their shares, and those of the lowest frequencies, depend on the mesh. The four-phonon rates are sampled at random, so the lifetime and share of a mode that is scattered mostly that way can be far off.", "It would be 53% higher without four-phonon scattering, the same with one isotope of each element, and the same by relaxation times, which treat every collision as resisting the flow. Tunnelling between modes gives 57% of it, or 0.25 W/(m K), which is left out of the shares of the heat above. Our own correction for the longest sound waves, which phono3py's mesh samples poorly, gives 6% of the conductivity. In grains of 100 nm, whose walls scatter every phonon, it is 0.42 W/(m K), or 95% as much. That includes 0.25 W/(m K) of tunnelling, which was calculated again with the walls' scattering added to the modes' widths. Of the heat in those grains, tunnelling aside, half is carried below 28 cm⁻¹ and nine tenths below 128, and the lowest three branches carry 61%. With tunnelling, the conductivity within such a grain is 0.42 W/(m K) along a, 0.42 along b and 0.43 along c. Tunnelling isn't calculated again for the mean values without four-phonon scattering and with one isotope of each element, but is held at 0.25 W/(m K).", "By the fitted force constants, the lowest optical mode at Γ is 34 cm⁻¹, moving the atoms mostly perpendicular to c, with 81% of its kinetic energy on Ag (42% on Ag2 and 39% on Ag1) and 15% on S; and the lowest mode of the waves that double the cell, at q = (1/2, 1/2, 0), is 27 cm⁻¹, with 82% of its kinetic energy on Ag (47% on Ag2 and 35% on Ag1) and 17% on S. Under 40 cm⁻¹ the fit can be off by tens of cm⁻¹, and can hide a weak instability. A mode can be low because its atoms are heavy, so these shares needn't show which atom is held most loosely.", "At 600 K its phonons are strongly damped. Heat then also shifts their frequencies, which is left out, and can change the value by a third or more.", "A separate calculation of its harmonic spectrum, by frozen waves, found no imaginary mode at its own wavevectors."]}, "run_times": {"this_property": ["Drawing of randomly displaced supercells: 1 s on 4 vCPUs (AMD EPYC).", "r²SCAN single point, 64 runs: from 7 s (40 atoms, 9 k-points) to 18 s (40 atoms, 12 k-points) on 16 vCPUs, summing to 12 min.", "r²SCAN single point, 118 runs: from 12 s (24 atoms, 9 k-points) to 41 s (32 atoms, 12 k-points) on 4 vCPUs (AMD EPYC), summing to 47 min.", "r²SCAN DFPT permittivity and Born charges with their ground state (8 atoms, 75 k-points, further k-points of its own for the field's response): 16 s on 16 vCPUs (AMD EPYC).", "phono3py and FourPhonon, phonon Boltzmann transport with three-phonon scattering and randomly sampled four-phonon processes, after a fit of force constants to given forces (8 atoms, 1,210 three-phonon q-points): 2.9 min on 16 vCPUs (AMD EPYC).", "Together these used 7.0 vCPU-hours."]}}